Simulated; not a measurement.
{"formula": "ZnC4N2S4O8F12", "space_group": "P2_1/c", "property": "surface energy and band edges", "of": {"face": "(0 0 1)", "termination": "F (out of NOF), with F at 0.50 Å, CF at 0.81 Å, NO (out of NOF) at 2.36 Å, S at 2.55 Å, OF at 2.79 Å, S at 3.18 Å, O at 3.41 Å, C at 3.82 Å, O at 4.41 Å, ZnF4 at 4.57 Å, O at 4.74 Å, C at 5.33 Å, O at 5.74 Å, S at 5.97 Å, OF at 6.35 Å, S at 6.59 Å and NOF at 6.77 Å beneath it as cut"}, "method": {"name": "r²SCAN+rVV10 on a slab, with HSE06 for the band edges that are marked so", "program": "dft", "known_error": "In our tests on ten faces, ionisation energies were on average 0.4 eV off in HSE06 and 0.8 in r²SCAN, and up to 1.1 and 1.7 too low (MgO), and seven faces' affinities 0.3 and 0.4 eV off on average, and up to 0.9 and 1.2; the surface energy is untested."}, "notes": ["Layers, chains or molecules can stay where the learned potential left them, with forces under the limit, so the outer atoms' moves are unsure.", "The cut isn't flat, but goes round some atoms.", "The cut breaks no bond between nearest neighbours.", "The slab is bare and stoichiometric. A learned potential (PET-OMat) chose its cut and starting positions, from which r²SCAN+rVV10 relaxed it, with its middle held. A reconstruction may have been missed.", "The remaining notes are on the crystal's structure and ground state.", "The gap in r²SCAN+rVV10 is typically 20 to 30% too narrow, by our tests."], "caution": "Some of these results are doubtful; see the notes after them.", "values": {"surface_energy_J_per_m2": 0.11, "ionisation_energy_eV": 8.15, "electron_affinity_eV": 1.75, "ionisation_energy_hse06_eV": 8.96, "electron_affinity_hse06_eV": 1.32, "gap_at_face_eV": 6.4, "tensile_surface_stress_averaged_over_directions_N_per_m": 0.0, "outer_atoms_move_out_from_slab_middle_A": {"F": -0.02}}, "structure": {"cell": {"a": 11.306, "b": 5.009, "c": 15.969, "beta": 122.28}, "sites": [["Zn", "2a", 0, 0, 0], ["C", "4e", 0.1792, 0.0479, 0.7772], ["C", "4e", 0.3976, 0.0951, 0.5561], ["N", "4e", 0.2795, 0.0868, 0.6619], ["S", "4e", 0.14, 0.4973, 0.1494], ["S", "4e", 0.3096, 0.1989, 0.1033], ["O", "4e", 0.0182, 0.1706, 0.5862], ["O", "4e", 0.1128, 0.7176, 0.6326], ["O", "4e", 0.1817, 0.11, 0.0121], ["O", "4e", 0.4078, 0.0014, 0.1656], ["F", "4e", 0.0693, -0.0273, 0.7805], ["F", "4e", 0.2065, 0.1966, 0.3017], ["F", "4e", 0.2888, 0.6, 0.3386], ["F", "4e", 0.312, 0.595, 0.9967], ["F", "4e", 0.4306, 0.2438, 0.005], ["F", "4e", 0.5126, 0.511, 0.1306]], "relaxed_in": "r²SCAN+rVV10", "starting_structure": "a measured one from the Crystallography Open Database", "slab": {"atoms": 124, "thickness_A": 27.0, "surface_cell": {"a": 5.01, "b": 11.31, "gamma": 90.0}}}, "ground_state": {"method": "r²SCAN+rVV10", "program": "dft", "energy_above_hull_meV_per_atom": 233, "magnetic_order": "none"}, "notes_on_the_results": {"notes": ["The gap is wider than any in our tests, so the band edges may be off by more than in those.", "The remaining notes are on the crystal's structure and ground state.", "The crystal's relaxation moved far from the starting structure.", "Its volume ends 8% smaller than in the measured structure from which it began. The calculation leaves out thermal and zero-point expansion."]}, "run_times": {"this_property": ["The learned potential PET-OMat, first guess at the structure, which DFT may not use (62 atoms): 19 s on 4 vCPUs (AMD EPYC).", "The learned potential PET-OMat, screening and relaxations of candidate slabs, 4 runs: from 5.3 min (at most 128 atoms, 1 face) to 35 min (at most 200 atoms, 8 faces) on 16 vCPUs (AMD EPYC), summing to 61 min.", "r²SCAN+rVV10 relaxation in a fixed cell, 6 runs (8 k-points, cell with vacuum): from 52 s (62 atoms, 7 steps) to 3.2 min (124 atoms, 16 steps) on 16 vCPUs (AMD EPYC), summing to 11 min.", "r²SCAN+rVV10 single point, 12 runs: from 12 s (62 atoms, 24 k-points) to 94 s (186 atoms, 8 k-points, cell with vacuum) on 16 vCPUs (AMD EPYC), summing to 6.8 min.", "r²SCAN+rVV10 single point with band energies, 5 runs: from 8 s (62 atoms, 8 k-points, bands at 1 k-point) to 5.2 min (186 atoms, 8 k-points, bands at 18 k-points, cell with vacuum) on 16 vCPUs (AMD EPYC), summing to 9.8 min.", "HSE06 single point with band energies (62 atoms, 8 k-points, bands at 1 k-point): 37 s on 32 vCPUs (AMD EPYC).", "HSE06 single point, 3 runs (cell with vacuum): from 58 s (62 atoms, 3 k-points) to 2.6 min (124 atoms, 3 k-points) on 16 vCPUs (AMD EPYC), summing to 5.1 min.", "Together these used 25 vCPU-hours.", "These runs were for 3 cuts of its faces together."]}}